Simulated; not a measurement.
{"formula": "Y3NiPd", "space_group": "C2/m", "property": "optical response and colour of a metal", "method": {"name": "r²SCAN", "program": "dft", "known_error": "In our tests on 21 metals, its reflectance near 633 nm missed the measured one by 4 percentage points in the median, but by 19 to 28 in copper, TiN and AuAl₂, and in an earlier test by 38 in VN."}, "notes": ["The spectrum is that of independent particles, without local fields or spin–orbit coupling. The free electrons' damping isn't calculated, but taken as 0.1 eV. The transitions between bands are smeared by 0.1 eV, and their lifetimes, which would smooth peaks and dips, are left out.", "A reflectance is a flat surface's at normal incidence, and the colour is that of its mirror reflection in daylight. They and ε are means over polarisations. The film is free-standing and has that mean ε, and the sunlight is AM1.5G. The sphere is far smaller than the wavelength, and a value for a range is a mean over photon energy.", "The lowest plasmon is taken as the first energy at which ε₁ rises through zero with an ε₂ under 2, or under 5 if that zero is sharp. The strongest peak of energy loss can lie far higher. Over 8 eV ε₁ often grazes zero, so the plasmon can be many eV wide, and another zero could have counted. Its energy hasn't been tested against measurement."], "structure": {"cell": {"a": 10.138, "b": 6.454, "c": 7.891, "beta": 113.08}, "sites": [["Y", "4i", 0.0093, 0, 0.2334], ["Y", "4i", 0.3025, 0, 0.6606], ["Y", "4i", 0.3173, 0, 0.1496], ["Ni", "4g", 0, 0.3138, 0], ["Pd", "4h", 0, 0.2861, 0.5]], "relaxed_in": "r²SCAN", "starting_structure": "a calculated one from the Alexandria database"}, "values": {"unscreened_plasma_energy_of_free_electrons_eV": 2.45, "least_unscreened_plasma_energy_over_polarisations_eV": 1.98, "polarisation_of_plasmon_and_onset": "in the direction in which the crystal conducts best", "lowest_plasmon_eV": 11.84, "interband_onset_eV": null, "reflectance_percent": {"450 nm": 51, "550 nm": 56, "633 nm": 55, "650 nm": 56}, "permittivity_at_633_nm": {"ε1": -3.3, "ε2": 17}, "interband_ε2": {"0.5 eV": 80, "0.75 eV": 50, "1 eV": 35, "1.25 eV": 29, "1.5 eV": 22, "2 eV": 17, "3 eV": 9.4, "5 eV": 5.7}, "plasmonic_quality_−ε1/ε2_at_633_nm": 0.2, "colour_CIELAB": {"L*": 80, "a*": -3, "b*": 5, "C*": 5}, "sunlight_absorbed_by_an_opaque_piece_percent": 40, "daylight_through_a_10_nm_film_percent": 28, "width_of_hyperbolic_range_eV": 0.0, "absorption_of_a_small_sphere_in_water_um2_per_um3": {"400 to 700 nm": 21, "700 to 1350 nm": 5.8}, "mean_interband_ε2_from_800_to_2500_nm": 39}, "ground_state": {"method": "r²SCAN", "program": "dft", "energy_above_hull_meV_per_atom": 73, "magnetic_order": "none"}, "notes_on_the_results": {"notes": ["The free electrons' plasma energy is 2.45 eV (2.7 along b, 2.6 along c and 2.0 perpendicular to the bc plane). The plasmon is given for light polarised in the direction in which the crystal conducts best. With the transitions between bands, the lowest plasmon lies at 11.84 eV, where that polarisation's ε₁ rises through zero and ε₂, with the free electrons' part, is 0.86.", "For light polarised in the direction in which the crystal conducts best, the ε₂ of the transitions between bands is already over 1 at 0.3 eV, the lowest energy that is looked at, so no onset is given. A clear window, in which it stays under 1 just above the plasmon, is looked for only where the plasmon lies under 5 eV.", "At 633 nm, depending on the polarisation, the reflectance runs from 52 to 60%, a contrast of 8 points.", "The absorption of a small sphere of it in water has no strong, clear peak between 0.5 and 5 eV, but rises to 89 μm² per μm³ by 5 eV. The sphere's plasmon needs ε₁ near −3.5 and a small ε₂.", "From 3.41 eV to 3.82 eV, ε₁ is negative for one polarisation and positive for another, and that is the widest of several such stretches. But to count as hyperbolic it has to be larger in size than ε₂ in both, and no such range is 0.05 eV wide. Within that stretch it comes nearest at 3.68 eV, where ε is −2.6 + 8.6i nearly perpendicular to the bc plane and 0.26 + 9.1i at 6° from c."]}, "run_times": {"this_property": ["r²SCAN single point with independent-particle optics (10 atoms, 245 k-points, 188 bands, k·p interpolation between the k-points): 4.0 min on 4 vCPUs (AMD EPYC)."]}}